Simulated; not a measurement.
{"property": "adsorption energy", "adsorbate": "BCl3", "adsorbate_name": "boron trichloride", "adsorbate_formula": "BCl3", "surface": "bare wurtzite ZnO(10-10)", "series": ["Adsorption of chlorinating gases on bare wurtzite ZnO(10-10), changing the gas", "Adsorption of the compounds MCl3 on bare wurtzite ZnO(10-10), changing the central atom M", "Adsorption of BCl3 on the bare nonpolar faces of hexagonal semiconductors, changing the compound", "Adsorption of BCl3 on bare oxides, changing the oxide", "Adsorption of BCl3 on wurtzite ZnO(10-10), changing how the surface is ended"], "definition": "The energy of the slab with one adsorbate, less those of the relaxed clean slab and the free adsorbate, so that a negative one means binding. It has no zero-point, thermal or spin–orbit term.", "method": "Plane-wave PAW DFT, with a dipole correction and Gaussian smearing of 0.01 eV, extrapolated to none. r²SCAN+rVV10 relaxed the slabs at a cutoff of 570 eV with the Γ point. rev-vdW-DF2, RPBE-D3, HSE06-D3 and ωB97M-V are self-consistent single points on those structures, at 510 eV (570 for ωB97M-V). D3 is the dftd3 library's, with zero damping for RPBE and Becke–Johnson damping for HSE06. The free adsorbate is in a box, at Γ. The DFT code's cutoffs are the middle of a smooth edge, and its single points have its search for lower electronic states. The slab's runs have no spin, and that with the adsorbate was tested for a magnetic state.", "slab": "The slab was cut from the bulk crystal, with 4 bilayers, of which the lowest 2 are held. Its back is bare and relaxed. Its cell has 64 Zn and 64 O, and one adsorbate on one side, which is 0.75 per nm².", "search": "The learned potential PET-MAD with D3 and another learned potential proposed poses from 208 starts and 48 further moves. DFT took a few steps in 9 trials, and went on to relax 2. The search was for the whole molecule, and didn't look for its reactions, whose products may lie much lower. Starts were put in contact, so a barrier may lie between the gas and a structure here.", "known_errors": "Against 25 measured energies of small molecules on bare MgO, TiO₂ and ZnO, r²SCAN+rVV10 passed our check. It missed them by 0.12 eV on average (20% of their mean), always binding too strongly, and changes between like cases by 0.08 eV (23%). The other methods' errors in the energies were 9% in rev-vdW-DF2, 17% in RPBE-D3, 24% in HSE06-D3 and 19% in ωB97M-V. None of those adsorbates had B or Cl, so this case counts as unchecked. In 76 adsorptions of molecules on silicon and, less often, its oxide and nitride, mostly weak ones, the mean differences from our values corrected to CCSD(T) were 8% (0.05 eV) for r²SCAN+rVV10, 10% for rev-vdW-DF2, 12% for ωB97M-V, 15% for RPBE-D3 and 17% for HSE06-D3. In 70 random cases, two searches that were at least as thorough as this one differed by over 0.05 eV in five (by up to 1.2 eV, or about 50%), and in a sixth only one of them found a minimum with the molecule whole. So a lower structure is missed in a few per cent or more. In 25 cases, 1.3 to 2 times the area moved the energy by 0.02 eV on average (1%), and 0.19 at most. In 27 cases on nine crystalline faces, a slab half as thick again moved it by 0.01 eV on average (1%) and 0.08 at most, but on rutile TiO₂(110) the thickness moved it by up to 0.3 eV (12%).", "adsorption_energy_eV": {"r²SCAN+rVV10": -2.63, "rev-vdW-DF2": -2.3, "RPBE-D3": -2.27, "HSE06-D3": -2.77, "ωB97M-V": -2.78}, "agreement": "The 5 functionals agree on the sign. They span 0.51 eV, or 19% of r²SCAN+rVV10's value.", "lower_product_from_another_start": {"about": "So in r²SCAN+rVV10 the whole adsorbate is at best metastable. The barrier to this wasn't calculated and may be high, and other products may lie lower.", "binding": "It is split into BCl2 (bonded to the surface's O and Zn) and Cl (bonded to the surface's Zn). Within the adsorbate 1 B–Cl bond opened.", "energy_from_the_same_zero_eV": {"r²SCAN+rVV10": -2.99, "rev-vdW-DF2": -2.65, "RPBE-D3": -2.69, "HSE06-D3": -3.05, "ωB97M-V": -3.13}}, "log10_of_the_desorption_rate_per_s": {"about": "Only an estimate, which takes the binding energy for the barrier. Its prefactor of 1e16 per second is assumed, and could be off by two or three powers of ten. Each 0.1 eV of error in the energy is about another, and r²SCAN+rVV10 mostly binds too strongly, so the true rate is probably higher, and may lie outside the range. A reaction may come first.", "150 °C": {"r²SCAN+rVV10": -15, "range_over_the_functionals": [-17, -11]}, "300 °C": {"r²SCAN+rVV10": -7, "range_over_the_functionals": [-8, -4]}}, "in_r²SCAN+rVV10": {"geometry": {"about": "A bond here is a distance within 0.4 Å of the sum of two covalent radii, or 0.3 Å with H.", "binding": "Its B is bonded to 1 O of the surface; 2 of its Cl are each bonded to 1 Zn of the surface.", "bonds_to_the_surface": {"adsorbate B (which had bonds to 3 Cl) to surface O (which had bonds to 3 Zn)": {"ang": [1.41], "bond_index_ICOBI": [1.0]}, "adsorbate Cl (which had bonds to 1 B) to surface Zn (which had bonds to 3 O)": {"ang": [2.4, 2.5], "bond_index_ICOBI": [0.21, 0.17]}}, "height_of_its_lowest_B_over_the_outermost_O_ang": 1.46, "its_most_changed_bonds_free_and_adsorbed_ang": {"B–Cl": [[1.739, 1.997], [1.739, 1.929], [1.739, 1.813]]}, "angles_free_and_adsorbed_deg": {"at its bonded B": [[120.0, 120.0, 120.0], [105.5, 106.9, 111.5]]}, "largest_move_in_the_slab_but_for_H_ang": {"Zn": 0.4}, "shortest_distance_to_its_periodic_images_ang": 7.16}, "parts_of_the_energy_eV": {"straining_the_slab": 1.02, "straining_the_adsorbate": 2.27, "joining_the_two_in_those_shapes": -5.92}, "rVV10's_term_within_the_whole_eV": -0.39, "bader_charges_e": {"net_on_the_adsorbate's_atoms": 0.12, "at_its_closest_bonds_before_and_after": {"adsorbate B (which had bonds to 3 Cl)": [2.12, 2.15], "surface O (which had bonds to 3 Zn)": [-1.24, -1.5], "adsorbate Cl (which had bonds to 1 B)": [-0.71, -0.63], "surface Zn (which had bonds to 3 O)": [1.25, 1.29]}}, "dipole_of_the_free_adsorbate_debye": 0.0, "shift_of_the_vacuum_level_on_adsorption_eV": 0.34, "vibrations": {"about": "Harmonic and unscaled. The slab is fixed but for atoms bonded to the adsorbate (unless 6.5 or more times as heavy as their partner), so some modes are partly the slab's. The zero-point change is with all of it fixed. The adsorbed list has only modes with over 12% of their kinetic energy on the adsorbate. Modes against the surface are rough, and those under 100 cm⁻¹ aren't listed.", "free_per_cm": [956, 953, 471, 455, 254, 254], "adsorbed_per_cm": [1054, 726, 592, 508, 461, 415, 299, 259, 243, 222, 213, 210, 170, 162, 138, 125, 114], "change_of_zero_point_energy_on_adsorption_eV": 0.03}, "structure": {"about": "In Å, from the slab's nearest atom, with z along the outward normal.", "cell_ang": [[12.903, 0.0, 0.0], [0.0, 10.392, 0.0], [0.0, 0.0, 30.0]], "adsorbate": ["B 0.02 0.18 1.39", "Cl -1.55 0.17 2.30", "Cl 1.04 -1.41 2.05", "Cl 0.92 1.83 1.85"], "nearest_atoms_of_the_slab": ["O 0.00 0.00 0.00", "Zn 0.13 -2.07 -0.07", "Zn 0.13 3.24 -0.06", "Zn -1.67 0.61 -0.97", "Zn 1.73 0.59 -0.97", "O -3.22 -0.09 -0.18", "O 1.66 2.53 -1.08", "Zn 3.28 -1.88 -0.34", "O 3.25 -0.05 -0.07", "O 1.68 -2.68 -1.01", "Zn 3.27 3.31 -0.39", "O -1.49 2.55 -0.94", "Zn -3.15 -1.92 -0.38", "O 0.09 5.11 -0.03"]}}, "orbital_levels_from_the_vacuum_eV": {"about": "A thin slab's edges differ from a thick crystal's, and may be those of either face. An empty level within 1.2 eV of the vacuum is left out.", "r²SCAN+rVV10": {"clean_slab_over_the_whole_zone": {"highest_filled": -5.9, "lowest_empty": -4.64}, "free_adsorbate": {"highest_filled": -8.0, "lowest_empty": -2.4}, "with_the_adsorbate_on_the_mesh": {"highest_filled": -6.26, "lowest_empty": -4.95, "shares_of_those_on_the_adsorbate": [0.0, 0.01]}}, "HSE06": {"clean_slab_over_the_whole_zone": {"highest_filled": -6.7, "lowest_empty": -4.16}, "free_adsorbate": {"highest_filled": -8.71, "lowest_empty": -2.19}, "with_the_adsorbate_on_the_mesh": {"highest_filled": -7.11, "lowest_empty": -4.51, "shares_of_those_on_the_adsorbate": [0.0, 0.01]}}}, "runs_below": "They are those on the slab with its adsorbate, and any that ran out of memory. The references' had like inputs, and are left out with their warnings. The first steps were stopped after six on purpose, which the DFT code can call a failure.", "run_times": ["relaxations with a learned potential, and not DFT (132 atoms): 22 s on one shared H100.", "search for poses with the learned potential PET-MAD-S 1.6.0 and D3 (132 atoms): 1,211 s on 16 vCPUs (AMD EPYC).", "r²SCAN+rVV10 first steps from several poses in the DFT code, 3 runs (132 atoms): 183 to 277 s each on 8 vCPUs (AMD EPYC).", "r²SCAN+rVV10 relaxation, 2 runs (132 atoms): 68 to 80 s each on 8 vCPUs (AMD EPYC).", "r²SCAN+rVV10 forces at displaced structures, for vibrations, in the DFT code (132 atoms): 1,308 s on 8 vCPUs (AMD EPYC).", "r²SCAN+rVV10 single point, 2 runs (132 atoms): 140 to 199 s each on 8 vCPUs (AMD EPYC).", "rev-vdW-DF2 and RPBE single points, 2 runs (132 atoms): 41 to 53 s each on 8 vCPUs (AMD EPYC).", "HSE06 single point, 2 runs (132 atoms): 16 to 22 s each on one H200.", "ωB97M-V single point, 2 runs (132 atoms): 26 to 30 s each on one H200."]}